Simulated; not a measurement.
{"formula": "SiC", "space_group": "P3m1", "property": "surface energy and band edges", "of": {"face": "(1 0 -1 0)", "terminations": ["half a plane of SiC, with Si2C2 at 0.89 Å beneath it as cut", "half a plane of SiC, with Si2C2 at 0.89 Å beneath it as cut"]}, "method": {"name": "r²SCAN on a slab", "program": "our DFT code"}, "notes": ["The cut leaves half of one plane on each side, and a face that ends in a whole plane can have very different values.", "The cut breaks 18.1 Si–C (1.88 to 1.89 Å) bonds per nm², for the two new faces together.", "The slab's two sides end in the same planes, but their atoms may lie differently, so its energy and stress are their means, and any pair of numbers has one for each.", "The slab is bare and stoichiometric. A learned potential (PET-OMat) chose its cut.", "The remaining notes are on the crystal's structure and ground state.", "The gap in r²SCAN is typically 20 to 30% too narrow, by our tests."], "caution": "Some of these results are doubtful; see the notes after them.", "values": {"mean_surface_energy_J_per_m2": null, "ionisation_energy_eV": null, "electron_affinity_eV": null}, "structure": {"cell": {"a": 3.078, "c": 12.593}, "sites": [["Si", "1a", 0, 0, 0], ["Si", "1a", 0, 0, 0.4005], ["Si", "1b", "1/3", "2/3", 0.2001], ["Si", "1b", "1/3", "2/3", 0.6005], ["Si", "1c", "2/3", "1/3", 0.8003], ["C", "1a", 0, 0, 0.15], ["C", "1a", 0, 0, 0.5509], ["C", "1b", "1/3", "2/3", 0.3505], ["C", "1b", "1/3", "2/3", 0.7505], ["C", "1c", "2/3", "1/3", 0.9503]], "relaxed_in": "r²SCAN", "starting_structure": "a calculated one from the Materials Project", "slab": {"atoms": 120, "thickness_A": 16.0, "surface_cell": {"a": 3.08, "b": 25.19, "gamma": 90.0}}}, "ground_state": {"method": "r²SCAN", "program": "our DFT code", "energy_above_hull_meV_per_atom": 0, "magnetic_order": "none"}, "notes_on_the_results": {"notes": ["As cut, the slab has an electric field inside, from a polar cut or from charge that passes between its sides, and it wasn't relaxed. Another termination of this face needn't have one. Such a field tilts a slab's levels, and makes its energy depend on its thickness. So its figures are unreliable, and none is given as a value.", "The remaining notes are on the crystal's structure and ground state.", "Another structure of this formula is level with the crystal within the error of its estimate. The estimate rests on a stored DFT result in VASP's r²SCAN, shifted by a fit to the scale of our DFT code's r²SCAN. Only the shift depends on a structure that a learned potential relaxed."], "on_the_method": {"known_error": "None applies, since it gives no value."}}, "run_times": {"this_property": ["The learned potential PET-OMat, first guess at the structure, which DFT may not use (10 atoms): 8 s on 4 vCPUs (AMD EPYC).", "The learned potential PET-OMat, screening and relaxations of candidate slabs, 5 runs (at most 128 atoms): from 30 s (1 face) to 5.3 min (14 faces) on 16 vCPUs (AMD EPYC), summing to 13 min.", "Our DFT code, r²SCAN relaxation in a fixed cell, 2 runs (cell with vacuum, 5 steps): 27 s (70 atoms, 8 k-points) and 52 s (110 atoms, 10 k-points) on 16 vCPUs (AMD EPYC).", "Our DFT code, r²SCAN single point, 18 runs: from 7 s (10 atoms, 1,944 k-points) to 2.9 min (120 atoms, 45 k-points, cell with vacuum) on 16 vCPUs (AMD EPYC), summing to 17 min.", "Our DFT code, r²SCAN single point, 8 runs: from 4 s (10 atoms, 98 k-points) to 17 s (10 atoms, 396 k-points) on 4 vCPUs (AMD EPYC), summing to 94 s.", "Our DFT code, r²SCAN single point with band energies (110 atoms, 18 k-points, bands at 22 k-points, cell with vacuum): 1.7 min on 16 vCPUs (AMD EPYC).", "Our DFT code, r²SCAN single point with band energies, 2 runs (10 atoms, bands at 1 k-point): 4 s (98 k-points) and 5 s (144 k-points) on 4 vCPUs (AMD EPYC).", "Our DFT code, HSE06 single point with band energies (10 atoms, 144 k-points, bands at 1 k-point): 13 s on 16 vCPUs (AMD EPYC).", "Our DFT code, HSE06 single point (70 atoms, 8 k-points, cell with vacuum): 13 min on 16 vCPUs (AMD EPYC).", "Together these used 13 vCPU-hours.", "These runs were for 7 cuts of its faces together."]}}